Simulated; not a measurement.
{"formula": "BaMnSi2S6", "space_group": "C2/c", "property": "relaxed structure and formation energy", "method": {"name": "r²SCAN", "program": "dft", "known_error": "On compounds other than oxides and halides in our tests, it missed measured formation enthalpies by 0.06 eV per atom and volumes by 1.6% on average. Its competing phases and elements may have used any of our builds. Put on one zero, their energies agreed within 0.13 meV per atom in nine of ten, but about one magnetic run in fifty ended in another state."}, "notes": ["A learned potential took the relaxation's first steps, and DFT finished it. No distortion of lower symmetry was looked for, except any that an order of spins or orbitals brings, so the crystal may be unstable against one.", "The hull is built from a list of measured and predicted phases of these elements, in the same method. Most of those were relaxed by a learned potential and then loosely by DFT, which in a few left the potential's cell as it was.", "In our tests the cohesive energies of 22 transition metals missed by 0.4 eV per atom on average, and a compound carries its elements' errors in proportion.", "A label such as S1 counts that element's sites, in the structure's order.", "Our list of phases has no other structure of this formula, so none was compared.", "Its gap is called direct or indirect in the zone of the magnetic cell, which is twice as large as the crystal's primitive cell and folds its bands.", "r²SCAN can choose the wrong magnetic order, or give one to a crystal that really has none."], "caution": "Some of these results are doubtful; see the notes after them.", "values": {"formation_energy_eV_per_atom": -1.177, "energy_above_hull_meV_per_atom": 73, "cohesive_energy_eV_per_atom": 4.41, "band_gap_eV": 2.25, "gap_is_direct": false, "least_direct_gap_eV": 2.43, "density_g_per_cm3": 3.23, "volume_Å3_per_atom": 22.69, "magnetic_order": "antiferromagnetic", "kind_of_order_is_decided_in_this_method": true, "net_moment_μB_per_formula_unit": 0.0, "dimensions_of_bonding": 3, "is_polar": false, "nearest_neighbours_Å": {"Si–S": 2.08, "Mn–S": 2.56, "Ba–S": 3.13}, "neighbours": {"Ba": "8 S at 3.13 to 3.29 Å", "Mn": "6 S (2 at 2.56, 2 at 2.61 and 2 at 2.67 Å) [MnS₆ octahedron, angles 75 to 108°]", "Si": "4 S at 2.08 to 2.22 Å [SiS₄ tetrahedron, angles 100 to 116°]", "S1": "1 Si at 2.09 Å, 2 Mn at 2.56 and 2.67 Å and 1 Ba at 3.20 Å", "S2": "2 Si at 2.20 and 2.22 Å (125° apart) and 2 Ba at 3.24 and 3.29 Å", "S3": "1 Si at 2.08 Å, 1 Mn at 2.61 Å (Si–S–Mn 138°) and 1 Ba at 3.13 Å"}, "shortest_distances_of_other_pairs_Å": {"Ba–Si": 3.91, "Si–Si": 3.93, "Mn–Si": 3.97}, "lowest_mixture_of_other_formulas": [{"formula": "BaSi2S5", "space_group": "Fd-3m", "share_of_atoms": 0.8, "formation_energy_eV_per_atom": -1.283, "structure_is_by_analogy": true}, {"formula": "MnS", "space_group": "F-43m", "share_of_atoms": 0.2, "formation_energy_eV_per_atom": -1.12, "structure_is_from": "the Materials Project"}], "energy_above_that_mixture_meV_per_atom": 73}, "structure": {"cell": {"a": 12.43, "b": 11.466, "c": 6.672, "beta": 107.33}, "sites": [["Ba", "4e", 0, 0.1928, 0.25], ["Mn", "4e", 0, 0.607, 0.25], ["Si", "8f", 0.2181, 0.0903, 0.7738], ["S", "8f", 0.1071, 0.4285, 0.1364], ["S", "8f", 0.1383, 0.0276, 0.0062], ["S", "8f", 0.1583, 0.2586, 0.696]], "relaxed_in": "r²SCAN", "before_relaxation": {"source": "a calculated one from the Alexandria database", "space_group": "C2/c", "cell": {"a": 12.494, "b": 11.532, "c": 6.707, "beta": 107.56}, "sites": [["Ba", "4e", 0, 0.1939, 0.25], ["Mn", "4e", 0, 0.6095, 0.25], ["Si", "8f", 0.2186, 0.0903, 0.7779], ["S", "8f", 0.106, 0.4296, 0.132], ["S", "8f", 0.1381, 0.027, 0.0086], ["S", "8f", 0.1579, 0.2586, 0.6985]]}}, "notes_on_the_results": {"notes": ["Through its 8 S, Ba shares edges with 2 Ba, 3 Mn and 4 Si, and corners with 4 Si. Through its 6 S, Mn shares edges with 3 Ba and 2 Mn, and corners with 6 Si. Through its 4 S, Si shares edges with 2 Ba, and corners with 2 Ba, 3 Mn and 2 Si (Si–S–Si 125°).", "The formation energy is relative to bcc Ba, antiferromagnetic δ-Mn (lower in r²SCAN than its usual form), diamond Si and orthorhombic S₈.", "The MnS in the mixture lies 45 meV per atom below its usual form, which is in space group Fm-3m (COD 9008675).", "Without a U, the gap in r²SCAN of a compound with moments on an open d shell can be several times too narrow."]}, "run_times": {"relaxation_and_ground_state": ["The learned potential PET-OMat, first guess at the structure, which DFT may not use (20 atoms): 8 s on 4 vCPUs (Intel Xeon).", "r²SCAN single point, 6 runs (20 atoms, 24 k-points, spin-polarised): from 17 s (light settings) to 38 s on 4 vCPUs, summing to 2.2 min.", "r²SCAN single point, 10 runs (spin-polarised): from 9 s (40 atoms, 12 k-points, light settings) to 26 s (40 atoms, 54 k-points) on 16 vCPUs, summing to 2.1 min.", "r²SCAN relaxation (20 atoms, 24 k-points, spin-polarised, 7 steps): 16 s on 16 vCPUs (AMD EPYC).", "r²SCAN single point with band energies, 3 runs (40 atoms, 54 k-points, spin-polarised): from 42 s (bands at 14 k-points) to 94 s (bands at 55 k-points) on 16 vCPUs (AMD EPYC), summing to 3.2 min.", "Together these used 1.7 vCPU-hours."]}}